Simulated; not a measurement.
{"formula": "Na2ZnSi2O6", "space_group": "Fdd2", "property": "Seebeck coefficient against doping and temperature", "of": {"carriers": "holes"}, "method": {"name": "Boltzmann equation at a constant relaxation time, on r²SCAN's bands with spin–orbit coupling", "program": "The DFT code and BoltzTraP2 26.3.1", "known_error": "In our only tests with gaps over 1 eV in r²SCAN, on three oxides and TiCoSb, whose gaps reach 2.2 eV, it fell short of all 14 measured coefficients, typically by a third. Our checks add no k-points between the lines that a note describes, so a value can occasionally be off by several times what they show, above all where many bands cross near an edge, as in a supercell."}, "notes": ["Each mass is that of one parabolic band with as many holes and the same conductivity or Seebeck coefficient.", "The values without an axis are for grains of all orientations side by side.", "While one sign of carrier conducts, the coefficient depends on how the relaxation time changes with energy, and not on its length. The second set of values has scattering in proportion to the density of states, which in doped crystals missed measurements by more, nearly always falling short, and sometimes had the wrong sign.", "Doping only moves the Fermi level in the static crystal's bands, which is crude at 10²¹ per cm³. Phonon drag and polarons are left out, and whether the crystal can be so doped or so heated isn't calculated.", "The remaining notes are on the crystal's structure and ground state.", "The gap in r²SCAN is typically 20 to 30% too narrow, by our tests."], "caution": "Some of these results are doubtful; see the notes after them.", "structure": {"cell": {"a": 7.11, "b": 21.394, "c": 7.393}, "sites": [["Na", "16b", 0.0178, 0.1726, 0], ["Zn", "8a", 0, 0, 0.0242], ["Si", "16b", 0.0357, 0.1668, 0.548], ["O", "16b", 0.0275, 0.2677, 0.1326], ["O", "16b", 0.0473, 0.4216, 0.6524], ["O", "16b", 0.0963, 0.1184, 0.7143]], "relaxed_in": "r²SCAN", "starting_structure": "a measured one from the Crystallography Open Database"}, "values": {"net_doping_per_cm3": [1e+18, 1e+19, 1e+20, 1e+21], "seebeck_coefficient_microvolt_per_K": {"300 K": [788, 590, 392, 202], "600 K": [858, 659, 461, 263], "900 K": [883, 684, 486, 287]}, "seebeck_coefficient_with_scattering_by_density_of_states_microvolt_per_K": {"300 K": [713, 515, 319, 140], "600 K": [831, 633, 435, 244], "900 K": [884, 685, 487, 292]}, "seebeck_coefficient_by_axis_microvolt_per_K": {"a": {"300 K": [799, 601, 403, 212], "600 K": [860, 662, 463, 265], "900 K": [883, 685, 486, 287]}, "b": {"300 K": [765, 567, 369, 179], "600 K": [833, 634, 436, 238], "900 K": [861, 662, 464, 265]}, "c": {"300 K": [795, 597, 400, 210], "600 K": [872, 674, 476, 279], "900 K": [896, 698, 499, 301]}}, "conductivity_over_relaxation_time_1e18_per_ohm_m_s": {"300 K": [0.0024, 0.024, 0.24, 2.2], "600 K": [0.0015, 0.015, 0.15, 1.4], "900 K": [0.0012, 0.012, 0.11, 1.1]}, "conductivity_over_relaxation_time_by_axis_1e18_per_ohm_m_s": {"a": {"300 K": [0.0031, 0.03, 0.3, 2.8], "600 K": [0.002, 0.02, 0.2, 1.9], "900 K": [0.0015, 0.015, 0.15, 1.5]}, "b": {"300 K": [0.0021, 0.021, 0.21, 1.8], "600 K": [0.0011, 0.011, 0.11, 1.0], "900 K": [0.00074, 0.0074, 0.073, 0.7]}, "c": {"300 K": [0.0022, 0.022, 0.21, 1.9], "600 K": [0.0015, 0.015, 0.15, 1.4], "900 K": [0.0012, 0.012, 0.12, 1.2]}}, "fermi_level_below_the_valence_band_top_eV": {"300 K": [-0.18, -0.12, -0.06, 0.01], "600 K": [-0.42, -0.3, -0.18, -0.05], "900 K": [-0.67, -0.49, -0.31, -0.13]}, "conductivity_mass_in_electron_masses": {"300 K": [12, 12, 12, 13], "600 K": [19, 19, 19, 20], "900 K": [24, 24, 25, 25]}, "seebeck_mass_in_electron_masses": {"300 K": [9.8, 9.8, 9.8, 9.8], "600 K": [8.4, 8.4, 8.4, 8.2], "900 K": [6.8, 6.8, 6.8, 6.6]}, "highest_power_factor_over_relaxation_time_1e10_W_per_m_K2_s": {"300 K": 8.9, "600 K": 10, "900 K": 9.2}, "doping_at_that_power_factor_per_cm3": {"300 K": 1e+21, "600 K": 1e+21, "900 K": 1e+21}, "seebeck_coefficient_at_that_power_factor_microvolt_per_K": {"300 K": 202, "600 K": 263, "900 K": 287}, "gap_of_these_bands_eV": 4.6}, "ground_state": {"method": "r²SCAN", "program": "dft", "energy_above_hull_meV_per_atom": 0, "magnetic_order": "none"}, "notes_on_the_results": {"notes": ["The holes are so heavy that they may hop rather than move in bands, which the calculation assumes.", "The bands have a gap of 4.60 eV, against a gap of 4.61 eV without spin–orbit coupling.", "Within 0.3 eV of their top, the valence bands have maxima at the zone-boundary point k = (1, 0, 0) (one valley, in one spin–orbit branch), at the zone-boundary point k = (1, 0, 0) (one valley, shared by 3 bands of one spin, 0.02 eV lower), at the zone-boundary point k = (0, 1, 0) (one valley, 0.07 eV lower) and at the zone-boundary point k = (0, 0, 1) (one valley, shared by 2 bands, 0.08 eV lower). Here k is in the reciprocal axes of the conventional cell. Valleys with a barrier of under 15 meV between them count as one. Where the coupling parts the spins, a valley that is named for a point may lie beside it. Where two bands cross, the interpolation can make the crossing look like a valley.", "The sums count the calculated bands' states within 1.2 eV of the band edges, with BoltzTraP2's limit on the Fermi function's argument (fd._FD_XMAX) set to 60. For the second set, our script finds the mean squared velocity at each energy in bins of 0.005 meV, on up to eight randomly shifted k-meshes.", "BoltzTraP2 interpolated the bands from 226 k-points that symmetry leaves distinct, and misses further points near the edges by about 1 meV. The crystal's lattice planes lie up to 10.7 Å apart, so each k-point near a band edge was put on a line of 12 across the zone, at right angles to those planes. As a check, the sums were repeated with lines of half as many, and with a Fourier series that is smoother from one line to the next, each time with other random shifts. That changes the given tables of Seebeck coefficients and conductivities by 5% or less, with a coefficient's size taken as at least 86 μV/K and at most 500.", "The highest power factor is sought among the dopings of 10¹⁷ to 10²¹ per cm³ that give the coefficient the carriers' own sign, and leave the Fermi level within 0.5 eV of the gap. At 300, 600 and 900 K it is still rising at one of those limits."]}, "run_times": {"this_property": ["r²SCAN+SOC single point with band energies, 3 runs (22 atoms, 48 k-points): from 27 s (bands at 30 k-points) to 58 s (bands at 72 k-points) on 16 vCPUs (AMD EPYC), summing to 1.9 min.", "r²SCAN+SOC single point with band energies (22 atoms, 48 k-points, bands at 139 k-points): 3.3 min on 16 vCPUs (Intel Xeon).", "BoltzTraP2, band interpolation and Boltzmann transport, 3 runs (22 atoms, 30 bands): from 25 s (226 irreducible k-points) to 36 s (159 irreducible k-points) on 4 vCPUs (AMD EPYC), summing to 95 s.", "BoltzTraP2, band interpolation and search for valleys (22 atoms, 30 bands, 93 irreducible k-points): 3 s on 4 vCPUs (AMD EPYC).", "Together these used 90 vCPU-minutes."]}}